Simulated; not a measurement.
{"formula": "CaLaMnFeO6", "space_group": "Pc", "property": "Bader charges", "method": {"name": "r²SCAN+U (U = 1.7 eV on Mn and 2.5 eV on Fe), with Bader's analysis of the density", "program": "our DFT code", "known_error": "In our tests on over 100 crystals, our DFT code's and VASP's mean charges of an element differed by 0.01 e in the median, and by about 0.3 e at most, in perchlorates, where our DFT code's match a calculation with all the electrons."}, "notes": ["A Bader charge is not an oxidation state: in a salt it's usually smaller, and in an alloy it also counts how the atoms share the space.", "Our own script averages the atoms' charges, and gives any maximum of the density on a bond between two like atoms of a non-metal or metalloid to those atoms.", "The remaining notes are on the crystal's structure and ground state.", "In our tests on oxides, the gap in r²SCAN with a U missed measured ones by 0.5 eV on average, and was about as often too wide as too narrow.", "r²SCAN+U can choose the wrong magnetic order, or give one to a crystal that really has none."], "caution": "The crystal's structure or ground state is in some doubt; see the notes after the results.", "structure": {"cell": {"a": 5.427, "b": 5.438, "c": 9.385, "beta": 125.24}, "sites": [["Ca", "2a", 0, 0.2145, 0], ["La", "2a", 0.4877, 0.273, 0.4997], ["Mn", "2a", 0.2423, 0.2502, 0.7503], ["Fe", "2a", 0.7414, 0.2509, 0.2491], ["O", "2a", 0.0023, 0.4616, 0.7877], ["O", "2a", 0.0575, 0.0228, 0.2826], ["O", "2a", 0.4146, 0.472, 0.2118], ["O", "2a", 0.4812, 0.0319, 0.7174], ["O", "2a", 0.5588, 0.2595, 0.9944], ["O", "2a", 0.9363, 0.2359, 0.5051]], "relaxed_in": "r²SCAN+U (U = 1.7 eV on Mn and 2.5 eV on Fe)", "starting_structure": "a calculated one from the Materials Project"}, "values": {"mean_charges_e": {"Ca": 1.61, "La": 2.16, "Mn": 1.99, "Fe": 1.93, "O": -1.28}, "mean_basin_volumes_Å3": {"Ca": 11.5, "La": 16.9, "Mn": 6.6, "Fe": 7.1, "O": 11.8}}, "ground_state": {"method": "r²SCAN+U", "program": "our DFT code", "energy_above_hull_meV_per_atom": 0, "magnetic_order": "ferromagnetic"}, "notes_on_the_results": {"notes": ["The remaining notes are on the crystal's structure and ground state.", "The gap depends on the magnetic order: on the k-points of the final runs in r²SCAN+U, an order with opposed spins at +18.5 meV per Mn or Fe atom has a gap about 0.4 eV wider than the given order's."]}, "run_times": {"this_property": ["Our DFT code, r²SCAN+U single point with Bader charges (20 atoms, 192 k-points, spin-polarised): 68 s on 16 vCPUs (AMD EPYC)."]}}